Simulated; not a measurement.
{"material": "amorphous SiO₂/largely crystalline HfO₂ with an oxide layer of 75% Lu and 25% Sn", "family": "dipole layers between amorphous silica and largely crystalline hafnia", "design": {"dopant": "Sn", "codopant": "Lu", "share": 75}, "added_cations_1e14_per_cm2": {"Lu": 5.44, "Sn": 1.81}, "method": "Learned potentials made this structure. NEP89 quenched the two films, and PET-MAD relaxed them, and then, with every mass set to 25 u, melted the middle of the stack at 5000 K, held it at 3200 K for 4.5 ps, cooled it to 1400 K in 9 ps and then to 100 K, and relaxed it. r²SCAN at 500 eV (PAW, Γ point, dipole correction) then relaxed it for up to 12 steps, towards 0.12 eV/Å. Atoms tagged 0 stayed where the potentials put them, and those tagged 2 moved as one body. The undoped stacks' and crystalline oxides' values were calculated beforehand in the DFT code, with the same PAW files. A threshold shift is the vacuum step of a blank, which is the same stack with a layer of HfO₂, less this stack's.", "check_against_measurements": "This method missed its check: for six elements, differences between mean shifts were 0.32 V off, where 0.25 was allowed and predicting no change gives 0.44. That supports a large change's direction, and not its size. The other quantities are unchecked. No measured shift was compared for Lu. No measured shift was compared for Sn.", "limits": "There is no silicon channel, gate metal or fixed charge, and the layer was put at the interface by hand. The potentials have no explicit long-range electrostatics. PET-MAD's energies favour large dipoles more than r²SCAN's do, so it probably exaggerates differences between layers. The slab's free faces can set its gap. The melt's height is fixed by an assumed volume for each oxide, which the added thickness mostly repeats.", "note": "This is one small glass. Its step scatters from glass to glass by 0.6 to 1.2 V, depending on the layer, so only the mean of many is a prediction. A state's shares are as the DFT code divides it among the atoms, and another division would give other shares.", "zero_of_the_shifts": "The blank only adds HfO₂ to HfO₂, which should shift nothing, yet its vacuum step lies 0.26 ± 0.05 V from that of the stack with no layer, for an unknown cause. So the zero of these shifts is unsure by about that much, and those from the blank were mostly more negative than the measured ones.", "threshold_shift_of_all_cells_V": {"mean": -0.332, "standard_error": 0.072, "cells": 120, "mean_from_the_stack_with_no_layer": -0.061}, "r2SCAN": {"vacuum_step_hafnia_less_silica_eV": -1.734, "slab_gap_eV": 2.747, "highest_filled_state_shares": {"O": 0.89, "Si": 0.0, "Hf": 0.03, "Lu": 0.07, "Sn": 0.0}, "lowest_empty_state_shares": {"O": 0.55, "Si": 0.04, "Hf": 0.02, "Lu": 0.02, "Sn": 0.37}, "threshold_shift_V": 0.054, "largest_force_left_eV_per_angstrom": 0.085, "dopants": {"Lu": {"effective_coordination_number": 5.16, "oxygen_bond_angstrom": 2.207, "share_of_its_oxygens_on_Si": 0.48, "share_of_its_oxygens_on_Hf": 0.59}, "Sn": {"effective_coordination_number": 4.32, "oxygen_bond_angstrom": 2.0, "share_of_its_oxygens_on_Si": 0.62, "share_of_its_oxygens_on_Hf": 0.12}}, "Si_O_Si_bridges": 41, "oxygens_on_one_Si": 14, "O_O_bonds": 0}, "structure_from_the_learned_potentials": {"cell_angstrom": [10.5, 10.5, 29.0], "elements": "O O Si O O Si O Si Si O O O Si O O O O O O O O O O Si O O O O O Si Si O Si Si O O O O Si O O O O Si Si O Si Si Si O O Si Si O Si O O O Si O O O Si O Si O O Si O O O Si O O Hf O O O Hf O Hf O O O O O O Hf O O Hf O O O O O Hf O Hf O Hf O Hf O Hf Hf O Hf Hf Hf O Hf O O Hf O O Hf O Hf O Hf O O O O O O O O Hf Hf O Hf O O O O Hf O Hf O O O O O O O O O Lu Lu O Sn Lu O O Lu Lu O O O O Lu Sn", "tags": "101110010000011110111100011001100101111000100010100000101101001000011010121221211211122112111121122211222212222121212122112212211112111222211212111111111111111111111", "positions_angstrom": [[6.727, 7.558, 11.25], [4.267, 9.809, 8.669], [2.155, 1.603, 13.031], [8.723, 10.185, 16.12], [9.848, 4.285, 13.486], [1.011, 0.326, 6.622], [6.202, 9.382, 6.749], [7.674, 0.198, 11.978], [4.406, 6.244, 7.09], [1.91, 1.123, 5.52], [3.037, 5.492, 7.481], [6.726, 3.792, 5.061], [10.164, 8.204, 6.509], [1.218, 6.692, 9.75], [7.185, 1.431, 11.057], [1.672, 2.228, 11.6], [8.401, 3.731, 11.446], [7.624, 4.59, 7.479], [2.393, 9.069, 10.241], [8.785, 0.601, 13.086], [7.667, 5.824, 13.183], [2.986, 1.254, 9.769], [8.337, 10.475, 7.739], [10.288, 6.881, 9.05], [7.386, 8.302, 8.788], [1.763, 3.656, 9.171], [8.458, 9.497, 11.097], [5.408, 3.419, 7.343], [9.9, 5.67, 8.044], [2.016, 7.57, 10.877], [9.206, 8.76, 15.524], [10.489, 1.35, 7.327], [3.357, 1.663, 6.047], [2.516, 2.735, 10.294], [8.288, 2.269, 6.407], [1.505, 2.765, 14.054], [3.637, 3.8, 10.832], [1.52, 5.115, 14.865], [7.897, 8.114, 10.307], [9.252, 4.658, 5.557], [2.946, 2.609, 7.328], [0.332, 9.541, 5.896], [3.292, 6.587, 11.254], [2.288, 4.052, 7.656], [7.985, 3.82, 6.089], [8.599, 2.178, 9.043], [7.74, 2.77, 10.314], [4.647, 9.438, 7.128], [2.815, 10.242, 9.197], [0.233, 6.815, 5.874], [1.908, 10.267, 7.846], [6.268, 4.406, 8.332], [8.918, 1.454, 7.646], [4.84, 5.424, 5.725], [0.971, 4.325, 13.604], [10.433, 8.205, 8.123], [1.039, 7.901, 12.091], [6.522, 3.685, 9.735], [7.622, 9.087, 7.402], [9.168, 7.113, 10.207], [4.16, 0.255, 6.275], [5.475, 5.844, 8.299], [8.28, 4.343, 12.985], [4.175, 7.852, 6.881], [10.364, 5.351, 6.512], [8.543, 8.26, 6.35], [1.026, 4.237, 6.655], [3.318, 5.056, 11.882], [8.513, 8.406, 14.071], [4.233, 2.712, 5.131], [6.359, 9.985, 12.631], [5.255, 3.833, 5.746], [0.482, 2.423, 18.318], [6.671, 0.721, 23.879], [6.827, 2.646, 19.788], [6.674, 4.22, 23.889], [1.42, 0.719, 23.879], [5.426, 7.732, 20.298], [2.715, 9.461, 23.51], [0.214, 7.935, 20.306], [6.399, 5.952, 19.758], [9.441, 2.468, 22.12], [5.831, 0.724, 20.193], [10.366, 4.287, 16.644], [2.887, 9.856, 18.07], [9.112, 7.72, 23.931], [6.719, 5.967, 21.927], [4.076, 4.099, 18.037], [5.119, 5.908, 18.183], [6.716, 9.47, 21.922], [1.611, 5.776, 19.72], [0.431, 0.646, 20.209], [2.329, 5.26, 17.774], [2.631, 7.578, 19.572], [6.72, 2.477, 21.925], [0.398, 9.407, 18.064], [9.548, 3.894, 18.394], [1.468, 5.965, 21.927], [2.718, 2.464, 23.513], [6.672, 7.722, 23.88], [6.713, 9.297, 19.762], [10.393, 6.064, 18.533], [7.967, 9.467, 23.506], [4.188, 9.463, 22.12], [0.054, 0.718, 22.406], [7.968, 2.466, 23.51], [5.437, 9.507, 18.237], [7.968, 5.967, 23.512], [2.716, 5.962, 23.515], [0.053, 7.717, 22.406], [3.861, 7.714, 23.937], [4.333, 0.751, 18.632], [3.866, 4.213, 23.939], [7.767, 7.437, 19.453], [5.302, 7.715, 22.409], [5.511, 4.199, 20.33], [4.19, 5.965, 22.126], [9.649, 0.802, 17.898], [1.42, 7.714, 23.882], [0.057, 4.218, 22.41], [5.514, 2.468, 18.268], [1.664, 9.514, 19.791], [9.112, 0.715, 23.93], [9.439, 9.469, 22.114], [2.865, 4.145, 19.907], [3.86, 0.709, 23.933], [1.47, 2.474, 21.926], [3.802, 1.552, 13.324], [0.252, 4.133, 20.221], [2.343, 7.761, 16.554], [1.816, 9.719, 16.227], [5.307, 4.217, 22.413], [5.397, 8.294, 14.373], [1.76, 2.381, 19.865], [3.049, 0.704, 20.182], [4.193, 2.467, 22.126], [1.466, 9.465, 21.923], [9.116, 4.216, 23.933], [5.302, 0.715, 22.407], [8.716, 2.266, 16.872], [9.517, 7.961, 18.678], [1.423, 4.217, 23.888], [8.446, 9.822, 18.885], [9.44, 5.967, 22.123], [0.758, 0.936, 16.352], [7.72, 4.524, 19.074], [9.261, 7.561, 16.623], [2.963, 2.251, 18.079], [4.35, 4.82, 13.084], [8.632, 2.071, 19.334], [10.442, 9.396, 12.909], [5.024, 3.244, 14.299], [1.496, 0.19, 13.293], [4.977, 10.304, 14.154], [0.817, 6.244, 16.429], [3.971, 3.677, 16.09], [3.523, 10.224, 15.445], [1.561, 2.98, 16.358], [8.088, 1.583, 14.998], [7.33, 3.363, 13.9], [6.018, 1.264, 14.967], [1.731, 4.824, 12.284], [0.275, 8.861, 15.016], [3.941, 7.802, 17.939], [6.837, 7.624, 13.214]]}, "structure_after_r2SCAN": {"cell_angstrom": [10.5, 10.5, 29.0], "elements": "O O Si O O Si O Si Si O O O Si O O O O O O O O O O Si O O O O O Si Si O Si Si O O O O Si O O O O Si Si O Si Si Si O O Si Si O Si O O O Si O O O Si O Si O O Si O O O Si O O Hf O O O Hf O Hf O O O O O O Hf O O Hf O O O O O Hf O Hf O Hf O Hf O Hf Hf O Hf Hf Hf O Hf O O Hf O O Hf O Hf O Hf O O O O O O O O Hf Hf O Hf O O O O Hf O Hf O O O O O O O O O Lu Lu O Sn Lu O O Lu Lu O O O O Lu Sn", "tags": "101110010000011110111100011001100101111000100010100000101101001000011010121221211211122112111121122211222212222121212122112212211112111222211212111111111111111111111", "positions_angstrom": [[6.682, 7.492, 11.192], [4.267, 9.809, 8.669], [2.044, 1.55, 12.949], [8.573, 10.105, 16.036], [9.784, 4.292, 13.422], [1.011, 0.326, 6.622], [6.202, 9.382, 6.749], [7.552, 0.164, 11.918], [4.406, 6.244, 7.09], [1.91, 1.123, 5.52], [3.037, 5.492, 7.481], [6.726, 3.792, 5.061], [10.164, 8.204, 6.509], [1.224, 6.686, 9.732], [7.103, 1.393, 10.979], [1.594, 2.185, 11.516], [8.359, 3.665, 11.438], [7.624, 4.59, 7.479], [2.39, 9.068, 10.24], [8.663, 0.57, 13.025], [7.564, 5.755, 13.155], [3.003, 1.253, 9.749], [8.337, 10.475, 7.739], [10.288, 6.881, 9.05], [7.386, 8.302, 8.788], [1.73, 3.646, 9.151], [8.392, 9.468, 11.075], [5.408, 3.419, 7.343], [9.9, 5.67, 8.044], [2.004, 7.567, 10.865], [9.043, 8.695, 15.406], [10.489, 1.35, 7.327], [3.357, 1.663, 6.047], [2.492, 2.721, 10.26], [8.288, 2.269, 6.407], [1.395, 2.715, 13.956], [3.607, 3.788, 10.802], [1.468, 5.058, 14.772], [7.872, 8.073, 10.296], [9.252, 4.658, 5.557], [2.946, 2.609, 7.328], [0.332, 9.541, 5.896], [3.275, 6.587, 11.264], [2.288, 4.052, 7.656], [7.985, 3.82, 6.089], [8.599, 2.178, 9.043], [7.699, 2.738, 10.291], [4.647, 9.438, 7.128], [2.816, 10.239, 9.194], [0.233, 6.815, 5.874], [1.908, 10.267, 7.846], [6.268, 4.406, 8.332], [8.918, 1.454, 7.646], [4.84, 5.424, 5.725], [0.903, 4.284, 13.513], [10.433, 8.205, 8.123], [1.011, 7.894, 12.067], [6.5, 3.683, 9.73], [7.622, 9.087, 7.402], [9.167, 7.104, 10.208], [4.16, 0.255, 6.275], [5.475, 5.844, 8.299], [8.207, 4.289, 12.961], [4.175, 7.852, 6.881], [10.364, 5.351, 6.512], [8.543, 8.26, 6.35], [1.026, 4.237, 6.655], [3.269, 5.039, 11.85], [8.341, 8.371, 13.956], [4.233, 2.712, 5.131], [6.211, 9.97, 12.517], [5.255, 3.833, 5.746], [0.314, 2.373, 18.176], [6.458, 0.608, 23.706], [6.642, 2.54, 19.623], [6.461, 4.107, 23.716], [1.207, 0.606, 23.707], [5.22, 7.623, 20.123], [2.502, 9.348, 23.338], [0.005, 7.82, 20.143], [6.213, 5.848, 19.589], [9.228, 2.355, 21.947], [5.623, 0.611, 20.031], [10.193, 4.212, 16.462], [2.695, 9.759, 17.923], [8.9, 7.607, 23.759], [6.506, 5.854, 21.754], [3.908, 4.009, 17.962], [4.945, 5.811, 18.014], [6.503, 9.357, 21.749], [1.39, 5.672, 19.555], [0.211, 0.534, 19.989], [2.133, 5.131, 17.636], [2.423, 7.471, 19.401], [6.507, 2.364, 21.752], [0.215, 9.292, 17.907], [9.343, 3.795, 18.196], [1.255, 5.852, 21.754], [2.505, 2.351, 23.34], [6.459, 7.608, 23.708], [6.514, 9.189, 19.595], [10.193, 5.969, 18.364], [7.754, 9.354, 23.333], [3.975, 9.35, 21.947], [-0.159, 0.605, 22.233], [7.755, 2.353, 23.337], [5.258, 9.408, 18.059], [7.755, 5.854, 23.339], [2.504, 5.849, 23.342], [-0.16, 7.604, 22.233], [3.648, 7.601, 23.764], [4.144, 0.646, 18.476], [3.653, 4.1, 23.766], [7.568, 7.333, 19.291], [5.089, 7.602, 22.236], [5.294, 4.093, 20.14], [3.977, 5.852, 21.954], [9.514, 0.699, 17.846], [1.207, 7.601, 23.709], [-0.156, 4.105, 22.237], [5.339, 2.347, 18.111], [1.476, 9.392, 19.622], [8.9, 0.602, 23.758], [9.226, 9.356, 21.941], [2.667, 4.05, 19.788], [3.648, 0.596, 23.76], [1.257, 2.361, 21.753], [3.684, 1.493, 13.232], [0.042, 4.047, 20.068], [2.178, 7.689, 16.394], [1.668, 9.65, 16.065], [5.094, 4.104, 22.241], [5.262, 8.241, 14.26], [1.577, 2.285, 19.714], [2.845, 0.59, 20.034], [3.98, 2.354, 21.953], [1.253, 9.352, 21.75], [8.903, 4.102, 23.76], [5.089, 0.602, 22.234], [8.575, 2.198, 16.808], [9.315, 7.858, 18.516], [1.21, 4.104, 23.715], [8.265, 9.716, 18.77], [9.228, 5.854, 21.95], [0.626, 0.862, 16.25], [7.508, 4.41, 18.893], [9.069, 7.465, 16.465], [2.792, 2.162, 17.965], [4.285, 4.793, 13.062], [8.453, 1.972, 19.229], [10.291, 9.356, 12.799], [4.924, 3.176, 14.25], [1.359, 0.149, 13.228], [4.849, 10.254, 14.037], [0.644, 6.185, 16.274], [3.819, 3.576, 16.005], [3.423, 10.167, 15.358], [1.436, 2.934, 16.252], [7.982, 1.494, 14.934], [7.268, 3.303, 13.874], [5.903, 1.189, 14.874], [1.67, 4.787, 12.196], [0.107, 8.798, 14.893], [3.77, 7.702, 17.783], [6.693, 7.521, 13.145]]}, "run_times": ["melt and quench of 2 cells with the learned potential PET-MAD, 64 runs (165 atoms): 3,863 to 7,156 s each on 4 vCPUs (AMD EPYC).", "r²SCAN relaxation, 128 runs (165 atoms): 141 to 1,082 s each on 16 vCPUs (AMD EPYC, Intel Xeon).", "HSE06 single point, 4 runs (165 atoms): 471 to 678 s each on 16 vCPUs (AMD EPYC)."]}